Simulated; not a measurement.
{"film": "Mo", "face": "Mo(110)", "precursor": "Mo(PhEt)2", "co_reactants": ["O3"], "abbreviations": {"PhEt": "ethylbenzene, C8H10"}, "about": "A calculated cycle of thermal atomic layer deposition (ALD), in growth on one face of the film itself, so it says nothing of nucleation on another material. Its values are calculated, and use a measurement only where they say so. The precursor and the process may never have been tried, and volatility wasn't calculated. * marks an adsorbed species, (g) a gas and (s) a solid. Formulas show which atoms are joined, and no multiple bonds.", "caveat": "In rev-vdW-DF2's tests of this slab with Cl, CO and an adatom, a finer k-mesh than the energies' moved an energy of adsorption by up to 0.03 eV (1.5%), a wider cell (where the site was the same) by 0.02 eV (0.8%), and more held layers by 0.02 eV (0.9%), where the percentages are of those energies' mean size. ", "series": ["Thermal ALD on Mo(110) with O3, in which the metal's precursor changes", "Thermal ALD on Mo(110) from Mo(PhEt)2, in which the co-reactant changes", "Thermal ALD from Mo(PhEt)2 and O3, in which the film or its face changes"], "conditions": "Mo(PhEt)2 at 10 Pa for 2 s, then O3 at 100 Pa for 10 s, each followed by 5 s in vacuum.", "method": {"slab": "The slab was cut from the crystal at rev-vdW-DF2's lattice (a = 3.149 Å), and is 6.7 Å thick, with its lowest 50% of atoms held.", "dft": "Plane-wave PAW DFT in our DFT code. Each adsorbed fragment and each step was calculated alone on a slab about 11 to 14 Å wide. Learned potentials proposed poses and paths, and rev-vdW-DF2 gave the structures and the adsorbates' harmonic vibrations. r²SCAN+rVV10, optB88-vdW and RPBE are single points on those. optB88-vdW is close kin to rev-vdW-DF2, so their agreement shows little. RPBE has no dispersion, and can leave a molecule unbound on those structures, which acts as a false barrier to its landing, so its kinetics means little for bulky precursors.", "network": "The steps were listed by rule: the loss of each ligand, the scissions of small fragments, chosen transfers of H and of ligands, and the ways to volatile products. A step outside that list may be faster. A metal complex or silane that any of our cycles doses is taken only in the pose in which it lands, even where a step makes it on the face. Some have a form that is lower by 0.2 to about 2 eV, so such a step can be far too slow. A larger ligand breaks down only by the one or two routes that a rough search with the learned potential PET-MAD found easiest, and takes H in one order. That choice matters: for one Ru precursor, adding other cycles' carbon fragments cut the growth 7 to 600 times, and the precursor's own deposition thousands of times.", "rates": "Harmonic transition-state theory, on the adsorbates' own modes less a saddle's lowest, with those under 50 cm⁻¹ raised to that, and ideal gases with their full entropy. There's no tunnelling, and equivalent paths count once. Diffusion and a molecule's landing in its adsorbed state are assumed to have no barrier. An atom joins or leaves a solid, with no barrier, as a bare adatom. On a flat face a lone one usually lies well above the solid, so the last ligand may leave more easily at a real step or island. A metal atom can also do so with one of the face's O, as at a kink, and in a further run with one halogen. Either can give etching, which may or may not be real. Where DFT's layers of a compound film's own elements, or of Al or Zn, gather into islands, atoms also pass straight between those and the solids, which can speed etching as well as growth, though a step's values are a lone adatom's. Other atoms first have to leave theirs.", "simulation": "Our own mean-field rate equations, with 15 sites a nm² and nothing fitted to measurements, ran from the clean face for up to 100 cycles. Residues can go on building up for thousands, so even a growth that isn't marked as still changing may later fall, or stop. By-products never return, one with a metal, Si or B but no C or H leaves no faster than its vapour pressure in that functional allows (where it isn't also a reactant, and the calculated solids and 100 Pa of O2 can make it up; RPBE's is often many powers of ten above the others', and can give false etching), and the face keeps its structure. In a cycle, residues stay on top and block the face, and a solid that their chemical potentials favour is only noted. The precursor was also run by itself, on the steps that all its cycles on this face share, and once more with its metal's carbides, nitrides, oxides and phosphides free to grow and one atomic layer of the film within reach. Any carbon of its own can also become graphite, with no barrier, in a third such run, and in no other. In those three its own O, and its N except on a nitride, are crowded as its other fragments are. No other solid has a surface of its own, so the model can miss the growth of an oxide that ends a real window. The cycles ended sooner only where they repeated exactly, or were very slow to integrate. Any others are marked as still changing if their deposit varied by over 5% plus 0.005 atoms a nm² in the last 30, unless they swing. A swing's mean can depend on the time steps. Bare foreign adatoms that are under 1e-20 a site name no solid, unless the face also holds islands of them, or bare carbon chains.", "crowding": "A fragment's binding weakens as in DFT's layers of it, or of one with the same two or more atoms other than H, and steeply beyond the densest, which a small cell can make too sharp for a large ligand. Any other, and NH3, is raised by the layer's spreading pressure times its van der Waals footprint, and if it's volatile by at most its binding. Any attraction in DFT's layers is left out, unless single atoms gather into islands. A gas with a calculated vapour pressure counts as volatile above 1e-4 Pa, a sharp switch that can itself start or stop the growth. Only this cycle's own layers lend their curves, so another cycle on this face may crowd the same fragment differently. A molecule that may lie on top of the layer takes almost no room, so one that evaporates slowly can pile up past a layer. A metal complex's saddle is raised as its reactants are, and any other by the mean of its two sides. There are no hydrogen bonds between unlike species, so NH3 and H2O are hindered too much. In 5678 of our rev-vdW-DF2 calculations of a fragment or a saddle in a layer of another, made after this rule was chosen, the mean rise was 0.52 eV, and 0.80 eV by this rule, whose mean error was 0.50 eV (77% of the rises' mean size). 40% of those layers were of O, CO, Cl or F, and 75% on pure metals. A full layer can jam, since a step's products need their whole size in it, which can give a false lack of growth. Growth can be very sensitive to those sizes: making one residue 7% smaller cut one cycle's a hundredfold, and giving fragments that differ only in H their own sizes, in place of one, moved some onsets by over 200 K, in several functionals alike. The model also assumes that H crowds only H, that bare metal atoms crowd only each other, that a co-reactant's own O, N, halogen, Si, B, Al or Zn species crowd only each other (but for O beside a halide or oxide precursor), and that all the rest crowd each other. In DFT's layers those groups do crowd each other. The assumption stands in for a real layer's defects and for reactions on top of it, so the groups' amounts can add up to more than a real face holds. One further run has a single group. Where a layer was calculated in two cells, and its lone fragment binds more strongly in the wider one than in the narrower, that gain is left out, as is any smaller repulsion."}, "checks_against_measurements": ["This model missed our pass mark against published processes (70% of each outcome right, and temperatures within 50 K, better than guessing their median and 75% in order). So did an earlier version, whose cases guided its changes. It ran at its own doses, on flat faces, and is fitted to no case, but wasn't built blind to any. Growth counted, self-limited or not, at any temperature that the paper tried, unless one foreign solid stayed favoured. The figures are rev-vdW-DF2's. Its new cases are too few for a pass. Of 6 processes that grew the metal, it grew it in 3, but all of those are just old cases with one more dose. In 6 that grew an oxide or a nitride, it grew no metal, but nothing else either. For 7 precursors, its temperatures of decomposition were a mean 219 K from the published ones (42% of the absolute temperature; +162 K with its sign), or 120 K (23%; +40 K) if their carbon can become graphite, against 85 K for guessing their median. Many of the published ones are only upper bounds, and one is disputed. On the old cases, which are no test of the changes, it grew the metal in 19 of the 24 that did (RPBE in 4, and rev-vdW-DF2 in 2 if every adsorbate crowds every other), and wrongly in 3 of the 11 that didn't. It was off by 78 K (16%; +58 K) in 18 lowest reported temperatures of growth, against 47 K for guessing, and by 267 K (50%; +255 K) in 8 of decomposition, or 126 K (24%; +37 K) with graphite, against 86 K. Temperatures outside 50 to 650 °C count as those ends, and without graphite 9 of the 15 precursors didn't decompose below 650 °C. Most of the processes that grew the metal burn the ligands of Ru, Rh or Ir, and none confirms the model's growth from a chloride, or of a silicide or an aluminide.", "The model also missed our pass mark on published processes for Co, Cu, Ni, Pt, W and four nitrides, with no silicide or aluminide among them. They were listed beforehand, but the model was then changed after runs on closely related cycles, and a few weren't calculated. In rev-vdW-DF2 it grew the metal in 13 of 15 that did (7 if every adsorbate crowds every other, and 4 in RPBE), though two of those were only a Cu precursor's own decomposition. The count stayed at 13 until more of nitrogen's steps were added, which made it 14, but that came after these results had been seen, so the gain is no test. It grew the metal in just 2 of 12 more that had been set aside as poorer tests. It grew a conducting nitride in 2 of 10 that did, and only from 450 °C. Of 28 that gave an oxide, another nitride or nothing, it wrongly grew the conductor in 11 (4 with that crowding), and nothing in 14. With O₂ or O₃ as the only co-reactant, all 12 processes of Co, Cu, Ni and W really gave oxides, but it gave the metal in 7. It was off by a mean 122 K (23% of the absolute temperature; +89 K with its sign) in 11 lowest reported temperatures of growth, most of all on the nitrides, against 79 K for guessing their median. In 11 temperatures of decomposition, many only bounds and none on Cu or Ni, it was off by 264 K (51%; +264 K), or 135 K (26%; +84 K) with graphite, against 66 K. Those figures count as 650 °C the 2 that didn't grow below that, and the 7 that didn't decompose (1 with graphite).", "Against the tabulated enthalpies of 26 whole reactions of 12 precursors (halides, carbonyls and RuO₄), for each molecule of precursor, the mean absolute error was 1.57 eV (47% of the mean size) in rev-vdW-DF2, 1.59 (47%) in r²SCAN+rVV10, 1.94 (57%) in optB88-vdW and 1.76 (52%) in RPBE. Every one was too far uphill in every method, so the methods' spread doesn't show this error. VASP repeated three of them in all but RPBE, and was a further 0.05 to 0.36 eV uphill (2% to 13% of the error). In rev-vdW-DF2, 93 differences between them of over 0.3 eV (5.1 on average) were 15% off, and 95% had the right sign. So rev-vdW-DF2 missed our pass mark (0.5 eV and 15%). For 3 that burn two precursors' ligands, the mean absolute error was 5.53 eV (8.9% of the mean size) in rev-vdW-DF2, 4.46 (7.1%) in r²SCAN+rVV10, 5.67 (9.1%) in optB88-vdW and 4.88 (7.8%) in RPBE. So rev-vdW-DF2 missed our pass mark (the same).", "Against 15 barriers of small molecules on Ru, Rh, Ir and NiAl, derived from measurements (three are those of functionals that match molecular beams, one of them RPBE), the mean absolute error was 0.41 eV (46% of the mean size) in rev-vdW-DF2, 0.50 (55%) in r²SCAN+rVV10, 0.35 (39%) in optB88-vdW and 0.16 (18%) in RPBE. On average rev-vdW-DF2 put the 7 from the gas 0.56 eV (77%) too low, the 5 splittings on the surface 0.29 eV (31%) too low and the 3 recombinations 0.28 eV (22%) too high. In rev-vdW-DF2, 29 differences between them of over 0.2 eV (0.87 on average) were 58% off, and 86% had the right sign. So rev-vdW-DF2 missed our pass mark (0.2 eV and 25%, with differences under 50% off and 85% right in sign). RPBE met it. Trends between faces are barely tested. No measured case had a halogen, a precursor or a large ligand, or was on Mo or a silicide.", "Against 9 binding energies of H, O and small molecules on Ru, Rh and Ir, derived from measurements, the mean absolute error was 0.33 eV (29% of the mean size) in rev-vdW-DF2, 0.49 (43%) in r²SCAN+rVV10, 0.33 (29%) in optB88-vdW and 0.29 (25%) in RPBE. In rev-vdW-DF2, all of them were too strong. RPBE's error is mostly that of NH₃ and two alkanes, which it binds too weakly or not at all. In rev-vdW-DF2, 7 differences between them of over 0.2 eV (0.61 on average) were 25% off, and 100% had the right sign. So rev-vdW-DF2 missed our pass mark (0.2 eV and 25%, with differences under 50% off and 85% right in sign). Trends between faces are barely tested. No measured case had a halogen, a precursor or a large ligand, or was on Mo or a compound."], "this_network": {"fragments": 87, "steps": {"with a saddle": 143, "with no saddle on their lowest proposed path": 1, "with an estimated top": 5, "dropped, since a fragment of theirs falls apart by itself": 1}, "layers": 11}, "how_steps_are_given": "Each functional's list is the reaction energy and the barrier (electronic, in eV), and log10 of the rate constant per second at 200, 300 and 400 °C. All are for the bare face, and count from reactants that lie apart, so crowding changes them. A rate is the constant times each reactant's coverage, and a landing's is for one site at its dose's pressure. The bonds and the prefactor are rev-vdW-DF2's, and the prefactor goes with the electronic barrier at 300 °C. The lists of fastest steps rank only scissions, chosen transfers and desorption, and not additions or most other reverse steps, which may be faster.", "cycle": {"simulation": "rev-vdW-DF2's at 400 °C", "outcome": "self-limited growth", "its last cycle's balance for each Mo atom, to two figures, without traces but with side reactions, which an endless supply of gas can make huge": "Mo(PhEt)2(g) + 1.4e+07 O3(g) → Mo(s) + 0.16 PhEt(g) + 0.078 cyclo[C(CHCH2)CHCHCHCHCH](g) + 13 CO2(g) + 0.74 CO(g) + 8.8 H2(g) + 2.1e+07 O2(g)", "route": "One closed route along that cycle's net flows, for one unit of Mo. Others run beside it, so its net reaction needn't be the balance.", "net": {"reaction": "Mo(PhEt)2(g) + 32/3 O3(g) → Mo(s) + 16 CO2(g) + 10 H2(g)", "electronic energy, and free energy at 200, 300 and 400 °C with each gas at 1 bar, in eV": {"rev-vdW-DF2": [-76.22, -86.26, -88.08, -89.91], "r²SCAN+rVV10": [-80.03, -90.07, -91.89, -93.72], "optB88-vdW": [-77.18, -87.22, -89.04, -90.87], "RPBE": [-77.83, -87.87, -89.69, -91.52]}, "agreement": "The functionals agree on the sign at 300 °C, where they differ by up to 3.81 eV, or 4% of its mean size.", "by_other_methods": {"about": "Enthalpy at 298 K, partly from measurement. The gases and the solid's free atoms are in each method, in Gaussians, with rev-vdW-DF2's vibrations. The atoms condense by their elements' measured enthalpies of sublimation (CRC Handbook, 2000), and a compound forms from its elements in rev-vdW-DF2. It has no spin–orbit coupling, whose lowering of a heavy atom would put deposition further downhill. No rate or simulation uses it. Against the tabulated enthalpies of 12 reductions of gaseous halides and oxides by H₂, the mean absolute error was 0.46 eV (20% of the mean size) in ωB97M-V, 0.55 (23%) in ωB97M(2) and 0.35 (15%) in CCSD(T). So ωB97M-V missed our pass mark (0.5 eV and 15%). On the 26 reactions by which the slabs' methods were checked, the mean absolute error was 0.72 eV (21% of the mean size) in ωB97M-V, 0.85 (25%) in ωB97M(2) and 0.32 (9.4%) in CCSD(T). On the 3 that burn ligands, the mean absolute error was 1.68 eV (2.7% of the mean size) in ωB97M-V, 1.68 (2.7%) in ωB97M(2) and 0.32 (2.1%) in CCSD(T) (on the 1 that gave a value). No scored case had Rh or Ir.", "enthalpy_at_25_°C_eV": {"CCSD(T)": -83.45, "ωB97M-V": -86.15, "ωB97M(2)": -85.48}}}, "doses": [{"dose": "Mo(PhEt)2", "sum": "Mo(PhEt)2(g) → Mo(s) + 10 H2(g) + 8 C2*", "steps": [{"step": "Mo(PhEt)2(g) → Mo(PhEt)2*", "rev-vdW-DF2": [-2.2, 0.0, 3.7, 3.6, 3.6], "r²SCAN+rVV10": [-2.51, 0.0, 3.7, 3.6, 3.6], "optB88-vdW": [-2.11, 0.0, 3.7, 3.6, 3.6], "RPBE": [0.21, 0.21, -3.6, -3.2, -2.9]}, {"step": "Mo(PhEt)2* → Mo(cyclo[C(CHCH3)CHCHCHCHCH])(PhEt)* + H*", "rev-vdW-DF2": [-3.53, 0.38, 10.5, 11.1, 11.5], "r²SCAN+rVV10": [-3.86, 0.4, 10.4, 10.9, 11.4], "optB88-vdW": [-3.21, 0.44, 9.9, 10.5, 11.0], "RPBE": [-2.18, 0.46, 9.7, 10.4, 10.9], "bonds_at_the_saddle": "C–H 1.47 Å", "log10_prefactor": 14.4}, {"step": "Mo(cyclo[C(CHCH3)CHCHCHCHCH])(PhEt)* → Mo(PhEt)* + cyclo[C(CHCH3)CHCHCHCHCH]*", "rev-vdW-DF2": [-0.51, 0.75, 4.5, 6.1, 7.2], "r²SCAN+rVV10": [-0.55, 0.85, 3.5, 5.2, 6.5], "optB88-vdW": [-0.59, 0.53, 6.9, 8.1, 8.9], "RPBE": [-0.69, 0.08, 11.6, 12.0, 12.2], "bonds_at_the_saddle": "Mo–C 2.95 Å", "log10_prefactor": 12.7}, {"step": "Mo(PhEt)* → Mo(cyclo[C(CHCH3)CHCHCHCHCH])* + H*", "rev-vdW-DF2": [-0.53, 0.46, 9.0, 9.6, 10.1], "r²SCAN+rVV10": [-0.67, 0.41, 9.6, 10.1, 10.5], "optB88-vdW": [-0.4, 0.55, 8.1, 8.9, 9.4], "RPBE": [-0.12, 0.72, 6.2, 7.3, 8.1], "bonds_at_the_saddle": "C–H 1.44 Å", "log10_prefactor": 13.7}, {"step": "Mo(cyclo[C(CHCH3)CHCHCHCHCH])* → Mo* + cyclo[C(CHCH3)CHCHCHCHCH]*", "rev-vdW-DF2": [-0.16, 0.58, 7.0, 8.1, 8.9], "r²SCAN+rVV10": [-0.16, 0.63, 6.5, 7.7, 8.5], "optB88-vdW": [-0.22, 0.49, 8.0, 8.9, 9.6], "RPBE": [-0.3, 0.49, 8.0, 8.9, 9.6], "bonds_at_the_saddle": "Mo–C 2.98 Å", "log10_prefactor": 13.2}, {"step": "cyclo[C(CHCH3)CHCHCHCHCH]* → cyclo[C(CHCH2)CHCHCHCHCH]* + H*", "times": "2", "rev-vdW-DF2": [-0.69, 0.33, 10.6, 11.0, 11.3], "r²SCAN+rVV10": [-0.75, 0.36, 10.3, 10.8, 11.1], "optB88-vdW": [-0.66, 0.39, 9.9, 10.5, 10.8], "RPBE": [-0.6, 0.41, 9.8, 10.3, 10.7], "bonds_at_the_saddle": "C–H 1.52 Å", "log10_prefactor": 13.9}, {"step": "cyclo[C(CHCH2)CHCHCHCHCH]* → cyclo[C(CHCH)CHCHCHCHCH]* + H*", "times": "2", "rev-vdW-DF2": [-0.29, 0.62, 7.9, 8.8, 9.5], "r²SCAN+rVV10": [-0.33, 0.67, 7.3, 8.4, 9.1], "optB88-vdW": [-0.23, 0.65, 7.5, 8.5, 9.3], "RPBE": [-0.22, 0.66, 7.4, 8.5, 9.2], "bonds_at_the_saddle": "C–H 1.67 Å", "log10_prefactor": 14.3}, {"step": "cyclo[C(CHCH)CHCHCHCHCH]* → cyclo[C(CCH)CHCHCHCHCH]* + H*", "times": "2", "rev-vdW-DF2": [-0.64, 0.48, 9.3, 10.0, 10.5], "r²SCAN+rVV10": [-0.74, 0.46, 9.4, 10.1, 10.6], "optB88-vdW": [-0.57, 0.56, 8.5, 9.3, 9.9], "RPBE": [-0.62, 0.51, 8.9, 9.7, 10.2], "bonds_at_the_saddle": "C–H 1.48 Å", "log10_prefactor": 14.2}, {"step": "cyclo[C(CCH)CHCHCHCHCH]* → cyclo[C(CCH)CCHCHCHCH]* + H*", "times": "2", "rev-vdW-DF2": [0.17, 1.01, 3.8, 5.4, 6.6], "r²SCAN+rVV10": [0.15, 1.07, 3.1, 4.9, 6.1], "optB88-vdW": [0.18, 1.07, 3.1, 4.9, 6.1], "RPBE": [0.2, 1.06, 3.2, 4.9, 6.2], "bonds_at_the_saddle": "C–H 1.57 Å", "log10_prefactor": 14.3}, {"step": "cyclo[C(CCH)CCHCHCHCH]* → cyclo[C(C)CCHCHCHCH]* + CH*", "times": "2", "rev-vdW-DF2": [-0.04, 1.12, 1.8, 3.8, 5.2], "r²SCAN+rVV10": [-0.11, 1.16, 1.3, 3.4, 4.8], "optB88-vdW": [-0.08, 1.12, 1.8, 3.8, 5.2], "RPBE": [-0.06, 1.15, 1.5, 3.5, 5.0], "bonds_at_the_saddle": "C–C 2.04 Å", "log10_prefactor": 13.6}, {"step": "cyclo[C(C)CCHCHCHCH]* → CCHCHCHCHCC*", "times": "2", "rev-vdW-DF2": [-0.69, 0.92, 3.9, 5.6, 6.7], "r²SCAN+rVV10": [-0.86, 0.89, 4.2, 5.8, 6.9], "optB88-vdW": [-0.68, 0.97, 3.3, 5.1, 6.3], "RPBE": [-0.73, 0.92, 3.9, 5.5, 6.7], "bonds_at_the_saddle": "C–C 1.89 Å", "log10_prefactor": 13.6}, {"step": "CCHCHCHCHCC* → CCHCHCCHCC* + H*", "times": "2", "rev-vdW-DF2": [-0.28, 0.6, 8.3, 9.2, 9.9], "r²SCAN+rVV10": [-0.36, 0.61, 8.2, 9.1, 9.8], "optB88-vdW": [-0.27, 0.66, 7.6, 8.6, 9.4], "RPBE": [-0.26, 0.65, 7.7, 8.8, 9.5], "bonds_at_the_saddle": "C–H 1.61 Å", "log10_prefactor": 14.4}, {"step": "CCHCHCCHCC* → CHCCHCC* + CHC*", "times": "2", "rev-vdW-DF2": [-0.62, 0.95, 4.0, 5.6, 6.7], "r²SCAN+rVV10": [-0.67, 0.96, 3.9, 5.5, 6.6], "optB88-vdW": [-0.53, 1.09, 2.5, 4.4, 5.7], "RPBE": [-0.6, 1.09, 2.5, 4.3, 5.6], "bonds_at_the_saddle": "C–C 1.80 Å", "log10_prefactor": 13.9}, {"step": "CHCCHCC* → CHCCH* + C2*", "times": "2", "rev-vdW-DF2": [-0.47, 0.92, 3.7, 5.3, 6.5], "r²SCAN+rVV10": [-0.61, 0.87, 4.2, 5.7, 6.8], "optB88-vdW": [-0.46, 0.97, 3.2, 4.9, 6.1], "RPBE": [-0.43, 1.02, 2.7, 4.5, 5.7], "bonds_at_the_saddle": "C–C 2.06 Å", "log10_prefactor": 13.4}, {"step": "CHCCH* → CHC* + CH*", "times": "2", "rev-vdW-DF2": [-0.78, 0.51, 7.9, 8.9, 9.5], "r²SCAN+rVV10": [-0.92, 0.51, 8.0, 8.9, 9.6], "optB88-vdW": [-0.83, 0.51, 8.0, 9.0, 9.6], "RPBE": [-0.83, 0.5, 8.1, 9.0, 9.6], "bonds_at_the_saddle": "C–C 1.96 Å", "log10_prefactor": 13.4}, {"step": "CHC* → C2* + H*", "times": "4", "rev-vdW-DF2": [-0.15, 1.0, 3.8, 5.5, 6.6], "r²SCAN+rVV10": [-0.21, 1.02, 3.6, 5.3, 6.5], "optB88-vdW": [-0.14, 1.05, 3.3, 5.1, 6.3], "RPBE": [-0.1, 1.05, 3.3, 5.0, 6.3], "bonds_at_the_saddle": "C–H 1.39 Å", "log10_prefactor": 14.3}, {"step": "CH* → C* + H*", "times": "4", "rev-vdW-DF2": [-0.01, 1.11, 2.3, 4.2, 5.5], "r²SCAN+rVV10": [-0.03, 1.18, 1.5, 3.5, 4.9], "optB88-vdW": [0.04, 1.17, 1.6, 3.6, 5.0], "RPBE": [0.16, 1.24, 0.9, 3.0, 4.5], "bonds_at_the_saddle": "C–H 1.53 Å", "log10_prefactor": 13.9}, {"step": "2 C* → C2*", "times": "2", "rev-vdW-DF2": [-0.13, 1.65, -4.3, -1.3, 0.9], "r²SCAN+rVV10": [-0.1, 1.72, -5.0, -1.9, 0.4], "optB88-vdW": [-0.21, 1.57, -3.5, -0.6, 1.4], "RPBE": [-0.35, 1.39, -1.5, 1.1, 2.8], "bonds_at_the_saddle": "C–C 2.06 Å", "log10_prefactor": 13.2}, {"step": "2 H* → H2*, with no saddle by assumption", "times": "10", "note": "Many starts of H2* fell apart as they relaxed on the learned potential PET-MAD, so the simulation lets it split and rejoin with no saddle, beside any path that has one. DFT didn't test that.", "reaction_energy_eV": {"rev-vdW-DF2": 1.01, "r²SCAN+rVV10": 1.13, "optB88-vdW": 0.99, "RPBE": 0.95}}, {"step": "H2* → H2(g)", "times": "10", "rev-vdW-DF2": [0.4, 0.4, 10.5, 11.1, 11.6], "r²SCAN+rVV10": [0.49, 0.49, 9.5, 10.3, 10.9], "optB88-vdW": [0.35, 0.35, 11.0, 11.6, 11.9], "RPBE": [0.21, 0.21, 12.6, 12.8, 13.0], "log10_prefactor": 14.7}, {"step": "Mo* → Mo(s)", "reaction_energy_eV": {"rev-vdW-DF2": -1.12, "r²SCAN+rVV10": -1.18, "optB88-vdW": -1.03, "RPBE": -0.99}}]}, {"dose": "O3", "sum": "32/3 O3(g) + 8 C2* → 16 CO2(g)", "steps": [{"step": "O3(g) → 3 O*", "times": "32/3", "note": "No minimum was found for O3*, whose pieces stand for it.", "rev-vdW-DF2": [-14.06, 0.0, 5.1, 5.0, 5.0], "r²SCAN+rVV10": [-15.0, 0.0, 5.1, 5.0, 5.0], "optB88-vdW": [-14.25, 0.0, 5.1, 5.0, 5.0], "RPBE": [-12.78, 0.0, 5.1, 5.0, 5.0]}, {"step": "C2* + O* → CCO*", "times": "8", "rev-vdW-DF2": [2.17, 2.7, -15.2, -10.2, -6.7], "r²SCAN+rVV10": [2.36, 2.87, -17.0, -11.7, -8.0], "optB88-vdW": [2.22, 2.74, -15.7, -10.6, -7.0], "RPBE": [1.98, 2.7, -15.2, -10.2, -6.7], "bonds_at_the_saddle": "C–O 1.58 Å", "log10_prefactor": 13.5}, {"step": "CCO* → CO* + C*", "times": "8", "rev-vdW-DF2": [-0.3, 0.84, 4.9, 6.4, 7.5], "r²SCAN+rVV10": [-0.37, 0.89, 4.4, 6.1, 7.2], "optB88-vdW": [-0.3, 0.79, 5.4, 6.9, 7.9], "RPBE": [-0.23, 0.64, 7.0, 8.2, 9.1], "bonds_at_the_saddle": "C–C 1.78 Å", "log10_prefactor": 13.9}, {"step": "C* + O* → CO*", "times": "8", "rev-vdW-DF2": [1.73, 2.56, -13.8, -9.0, -5.7], "r²SCAN+rVV10": [1.88, 2.79, -16.1, -11.0, -7.4], "optB88-vdW": [1.71, 2.54, -13.5, -8.8, -5.5], "RPBE": [1.4, 2.42, -12.3, -7.8, -4.7], "bonds_at_the_saddle": "C–O 1.88 Å", "log10_prefactor": 13.5}, {"step": "CO* + O* → CO2*", "times": "16", "rev-vdW-DF2": [1.47, 1.74, -5.9, -2.7, -0.4], "r²SCAN+rVV10": [1.56, 1.86, -7.2, -3.8, -1.3], "optB88-vdW": [1.51, 1.76, -6.1, -2.8, -0.5], "RPBE": [1.58, 1.77, -6.2, -2.9, -0.6], "bonds_at_the_saddle": "C–O 1.66 Å", "log10_prefactor": 12.6}, {"step": "CO2* → CO2(g)", "times": "16", "rev-vdW-DF2": [1.55, 1.55, 0.1, 3.0, 5.0], "r²SCAN+rVV10": [1.77, 1.77, -2.2, 1.0, 3.3], "optB88-vdW": [1.54, 1.54, 0.2, 3.1, 5.1], "RPBE": [0.58, 0.58, 10.5, 11.6, 12.3], "log10_prefactor": 16.7}]}]}, "competing_reactions": {"fastest_steps_of_each_reactant_and_ligand": {"Mo(PhEt)2*": [{"step": "Mo(PhEt)2* → Mo(cyclo[C(CHCH3)CHCHCHCHCH])(PhEt)* + H*", "values": "as above"}, {"step": "Mo(PhEt)2* → Mo(PhEt)* + PhEt*", "note": "Its top isn't a converged saddle, but is held where a learned potential's was.", "rev-vdW-DF2": [-3.34, 1.6, 3.4, 4.7], "r²SCAN+rVV10": [-3.56, 1.04, 2.1, 3.8, 5.1], "optB88-vdW": [-3.21, 1.09, 1.4, 3.3, 4.6], "RPBE": [-2.56, 1.12, 1.1, 3.1, 4.4], "log10_prefactor": 12.9}, {"step": "Mo(PhEt)2* + O* → Mo(cyclo[C(CHCH3)CHCHCHCHCH])(PhEt)* + OH*", "rev-vdW-DF2": [-2.42, 1.31, 0.2, 2.4, 4.0], "r²SCAN+rVV10": [-2.69, 1.37, -0.5, 1.9, 3.6], "optB88-vdW": [-2.09, 1.42, -0.9, 1.5, 3.2], "RPBE": [-1.07, 1.42, -0.9, 1.5, 3.2], "bonds_at_the_saddle": "C–H 1.47 Å, H–O 1.20 Å", "log10_prefactor": 14.0}, {"step": "Mo(PhEt)2* → Mo(PhEt)2(g)", "rev-vdW-DF2": [2.2, 2.2, -5.5, -1.3, 1.5], "r²SCAN+rVV10": [2.51, 2.51, -8.9, -4.1, -0.8], "optB88-vdW": [2.11, 2.11, -4.5, -0.5, 2.2], "RPBE": [-0.21, 0.0, 13.0, 13.1, 13.1], "log10_prefactor": 18.0}], "PhEt*": [{"step": "PhEt* → cyclo[C(CHCH3)CHCHCHCHCH]* + H*", "rev-vdW-DF2": [-0.7, 0.19, 11.7, 11.8, 12.0], "r²SCAN+rVV10": [-0.85, 0.17, 11.9, 12.0, 12.1], "optB88-vdW": [-0.59, 0.24, 11.2, 11.4, 11.6], "RPBE": [-0.3, 0.37, 9.7, 10.3, 10.6], "bonds_at_the_saddle": "C–H 1.47 Å", "log10_prefactor": 13.5}, {"step": "PhEt* + O* → cyclo[C(CHCH3)CHCHCHCHCH]* + OH*", "rev-vdW-DF2": [0.41, 1.22, 0.4, 2.4, 3.9], "r²SCAN+rVV10": [0.32, 1.23, 0.3, 2.4, 3.8], "optB88-vdW": [0.53, 1.3, -0.5, 1.7, 3.3], "RPBE": [0.8, 1.5, -2.6, 0.0, 1.8], "bonds_at_the_saddle": "C–H 1.48 Å, H–O 1.20 Å", "log10_prefactor": 13.1}, {"step": "PhEt* → PhEt(g)", "rev-vdW-DF2": [2.65, 2.65, -10.4, -5.4, -2.0], "r²SCAN+rVV10": [2.95, 2.95, -13.6, -8.0, -4.2], "optB88-vdW": [2.48, 2.48, -8.6, -3.9, -0.7], "RPBE": [0.8, 0.8, 9.3, 10.8, 11.9], "log10_prefactor": 17.9}]}, "the_precursor_alone": {"about": "One dose and purge of the precursor on the clean face at 400 °C, in rev-vdW-DF2's simulation.", "gases_given_off_less_taken_up_per_nm2": {"H2(g)": 9.1, "Mo(PhEt)2(g)": -0.94, "cyclo[C(CCH)CHCHCHCHCH](g)": 0.095}, "left_on_each_nm2": {"C2*": 6.7, "C*": 0.86}, "one_of_its_routes": "Mo(PhEt)2(g) → Mo(s) + 10 H2(g) + 8 C2*", "steps": [{"step": "Mo(PhEt)2(g) → Mo(PhEt)2*", "values": "as above"}, {"step": "Mo(PhEt)2* → Mo(cyclo[C(CHCH3)CHCHCHCHCH])(PhEt)* + H*", "values": "as above"}, {"step": "Mo(cyclo[C(CHCH3)CHCHCHCHCH])(PhEt)* → Mo(PhEt)* + cyclo[C(CHCH3)CHCHCHCHCH]*", "values": "as above"}, {"step": "Mo(PhEt)* → Mo(cyclo[C(CHCH3)CHCHCHCHCH])* + H*", "values": "as above"}, {"step": "Mo(cyclo[C(CHCH3)CHCHCHCHCH])* → Mo* + cyclo[C(CHCH3)CHCHCHCHCH]*", "values": "as above"}, {"step": "cyclo[C(CHCH3)CHCHCHCHCH]* → cyclo[C(CHCH2)CHCHCHCHCH]* + H*", "times": "2", "values": "as above"}, {"step": "cyclo[C(CHCH2)CHCHCHCHCH]* → cyclo[C(CHCH)CHCHCHCHCH]* + H*", "times": "2", "values": "as above"}, {"step": "cyclo[C(CHCH)CHCHCHCHCH]* → cyclo[C(CCH)CHCHCHCHCH]* + H*", "times": "2", "values": "as above"}, {"step": "cyclo[C(CCH)CHCHCHCHCH]* → cyclo[C(CCH)CCHCHCHCH]* + H*", "times": "2", "values": "as above"}, {"step": "cyclo[C(CCH)CCHCHCHCH]* → cyclo[C(C)CCHCHCHCH]* + CH*", "times": "2", "values": "as above"}, {"step": "cyclo[C(C)CCHCHCHCH]* → CCHCHCHCHCC*", "times": "2", "values": "as above"}, {"step": "CCHCHCHCHCC* → CCHCHCCHCC* + H*", "times": "2", "values": "as above"}, {"step": "CCHCHCCHCC* → CHCCHCC* + CHC*", "times": "2", "values": "as above"}, {"step": "CHCCHCC* → CHCCH* + C2*", "times": "2", "values": "as above"}, {"step": "CHCCH* → CHC* + CH*", "times": "2", "values": "as above"}, {"step": "CHC* → C2* + H*", "times": "4", "values": "as above"}, {"step": "CH* → C* + H*", "times": "4", "values": "as above"}, {"step": "2 C* → C2*", "times": "2", "values": "as above"}, {"step": "2 H* → H2*, with no saddle by assumption", "times": "10", "values": "as above"}, {"step": "H2* → H2(g)", "times": "10", "values": "as above"}, {"step": "Mo* → Mo(s)", "values": "as above"}]}, "by_thermodynamics": {"about": "Each reactant's most favourable overall reaction by itself or with the film, whatever its rate, among the calculated solids and this network's gases, by rev-vdW-DF2's free energy at 300 °C.", "Mo(PhEt)2": {"reaction": "31 Mo(s) + Mo(PhEt)2(g) → 16 Mo2C(s) + 10 H2(g)", "electronic energy, and free energy at 200, 300 and 400 °C with each gas at 1 bar, in eV": {"rev-vdW-DF2": [-8.81, -16.41, -17.45, -18.54], "r²SCAN+rVV10": [-7.02, -14.62, -15.66, -16.75], "optB88-vdW": [-8.04, -15.63, -16.67, -17.76], "RPBE": [-4.61, -12.21, -13.25, -14.34]}, "agreement": "The functionals agree on the sign at 300 °C, where they differ by up to 4.20 eV, or 27% of its mean size."}, "O3": {"reaction": "3/2 Mo(s) + O3(g) → 3/2 MoO2(s)", "electronic energy, and free energy at 200, 300 and 400 °C with each gas at 1 bar, in eV": {"rev-vdW-DF2": [-10.72, -9.65, -9.43, -9.23], "r²SCAN+rVV10": [-11.53, -10.45, -10.24, -10.03], "optB88-vdW": [-11.21, -10.13, -9.92, -9.71], "RPBE": [-9.26, -8.18, -7.97, -7.76]}, "agreement": "The functionals agree on the sign at 300 °C, where they differ by up to 2.27 eV, or 24% of its mean size."}}, "decomposition_in_the_gas": {"method": "Single points in Gaussian bases in our DFT code, on PBE0-D3(BJ) structures, for the single steps that a search with the learned potential OrbMol-v2 found likeliest. Saddles have transition-state theory's rates, and bonds that break without one a ceiling, from rejoining at every collision. The rates are for 10 Pa of the vapour in 100 Pa of N2, and are forward ones alone, so less is lost where the products rejoin. Surfaces, chains and routes of several steps aren't counted, and can be far faster. Against 5 measured rates of silanes' and aluminium alkyls' eliminations at high pressure, the rates were off by a mean factor of 18.1 in ωB97M-V, 19.8 in PBE0-D3(BJ) and 86.0 in r²SCAN-D4. As free-energy barriers, in ωB97M-V, 8 differences between them of over 0.2 eV (0.68 on average) were 29% off, and 100% had the right sign. So ωB97M-V missed our pass mark (tenfold, with differences under 50% off and 85% right in sign). No transition metal's rate was checked, nor the slowing at low pressure. These rates aren't in the simulation.", "Mo(PhEt)2": {"fastest_at_400_°C": "Mo(PhEt)2 → Mo(cyclo[C(CH2)CHCHCHCHCH])(PhEt) + CH3", "log10 of a ceiling on the calculated channels' forward rate per second at 200, 300 and 400 °C": {"ωB97M-V": [-14.9, -8.8, -4.5], "PBE0-D3(BJ)": [-14.3, -8.4, -4.2], "r²SCAN-D4": [-11.4, -6.0, -2.1], "ωB97M(2)": [-17.5, -11.0, -6.4]}}, "O3": {"fastest_at_400_°C": "O3 → O2 + O", "log10 of a ceiling on the calculated channels' forward rate per second at 200, 300 and 400 °C": {"ωB97M-V": [0.5, 1.8, 2.7], "PBE0-D3(BJ)": [0.5, 1.8, 2.7], "r²SCAN-D4": [-1.4, 0.2, 1.4], "ωB97M(2)": [0.3, 1.6, 2.5], "CCSD(T)": [-1.6, 0.1, 1.3]}}}}, "simulated_growth": {"about": "Simulated every 25 °C. Growth is the metal's atoms a nm² in the last cycle, and counts from 0.15. It's unlimited, as in chemical vapour deposition, if it's over 30 or if a dose of the precursor by itself still deposits over a quarter as much after 200 to 1,900 s of it, on the shared steps, which lack any traps or routes that this cycle's add. That deposit may then still be changing, by tenfold or more. What one reactant deposits otherwise is named at about that share, and etching is a net loss of the metal. Such rates assume an endless supply of gas. Self-limited growth needn't be saturated, since the cycle may clear the residues that stop a reactant by itself. A window is where growth is self-limited, the metal's share of the deposit is within 9 at.% of the film's, the precursor doesn't go on depositing with its residues, and no foreign solid is named. One is named only if it's favoured at the end of every dose (in unlimited growth, of the precursor's), among the elements and the incomplete set of compounds, nearly all binary, that were calculated. The face also has to hold over one atom a nm² of each of its foreign elements, even if only in whole ligands, so a solid may be favoured within a window too. Of several, the one that gains most for each of its atoms is named, though another may be more stable. All four functionals put every checked deposition from a halide, a carbonyl or RuO4 too far uphill, by about half of its enthalpy's mean size, so a lack of growth, or etching, may be false even where they agree.", "doubt": "With O2 or O3 alone, all 12 checked published processes of Co, Cu, Ni and W gave oxides, which can't grow in these cycles, so the growth of metallic Mo is probably false. The precursor's carbon has no sink in the model's main runs, so any that stays shuts the face, and limits the growth by assumption. A lack of deposition by the precursor alone, or a window's upper end, is therefore no sign that it's stable. In the other limit, if its carbon can also become graphite with no barrier, which may be too easy, the precursor alone first goes on depositing at 200 °C in rev-vdW-DF2. Only bare C atoms and chains become graphite, so any other fragments can jam the face, and delay that by over 100 K. Near or below the simulated amounts of O*, DFT's layers rebuild the face or react, so their saturation is unsure, and a real face may go on reacting. Whether rev-vdW-DF2 has a window rests on which adsorbates are assumed to crowd each other.", "rev-vdW-DF2": {"outcomes": {"50 to 325 °C": "no growth of Mo, with solid MoO2 favoured", "350 °C": "self-limited growth, with solid MoO2 favoured", "375 to 650 °C": "self-limited growth"}, "°C": [100, 150, 200, 250, 300, 350, 400], "Mo in a cycle": [0, 0, 0, 0, 0, 1.0, 1.1], "Mo from the precursor alone, with no sink for its carbon": [0, 0, 0, 0, 0, 0, 0], "Mo from the precursor alone, if its residues can form solids, and its carbon graphite, with no barrier": [0, 0, 0.9, 5.1, 77, 740, 2900], "earlier_cycles_that_did_grow_where_the_last_doesn't,_if_ten_or_more": {"325 °C": 19}, "C left in broken ligands by its first dose": [19, 19, 19, 18, 14, 14, 14], "at_325_°C_where_the_cycles_give_no_growth": {"left_on_each_nm2": {"O*": 16, "MoO(PhEt)*": 1.8}}}, "r²SCAN+rVV10": {"outcomes": {"50 to 350 °C": "no growth of Mo, with solid MoO2 favoured", "375 to 400 °C": "self-limited growth, with solid MoO2 favoured", "425 to 650 °C": "self-limited growth"}, "°C": [100, 150, 200, 250, 300, 350, 400], "Mo in a cycle": [0, 0, 0, 0, 0, 0, 1.0], "Mo from the precursor alone, with no sink for its carbon": [0, 0, 0, 0, 0, 0, 0], "Mo from the precursor alone, if its residues can form solids, and its carbon graphite, with no barrier": [0, 0, 0.012, 1.3, 8.1, 100, 700], "C left in broken ligands by its first dose": [20, 20, 20, 20, 18, 14, 14], "at_350_°C_where_the_cycles_give_no_growth": {"left_on_each_nm2": {"O*": 16, "MoO(PhEt)*": 1.8}, "most_limiting_step": "The face is still slowly filling with C, of which the doses remove less than they bring."}}, "optB88-vdW": {"outcomes": {"50 to 325 °C": "no growth of Mo, with solid MoO2 favoured", "350 to 375 °C": "self-limited growth, with solid MoO2 favoured", "400 to 650 °C": "self-limited growth"}, "°C": [100, 150, 200, 250, 300, 350, 400], "Mo in a cycle": [0, 0, 0, 0, 0, 1.1, 1.2], "Mo from the precursor alone, with no sink for its carbon": [0, 0, 0, 0, 0, 0, 0], "Mo from the precursor alone, if its residues can form solids, and its carbon graphite, with no barrier": [0, 0, 1.1, 6.1, 95, 870, 2900], "earlier_cycles_that_did_grow_where_the_last_doesn't,_if_ten_or_more": {"325 °C": 25}, "C left in broken ligands by its first dose": [19, 19, 19, 16, 14, 14, 14], "at_325_°C_where_the_cycles_give_no_growth": {"left_on_each_nm2": {"O*": 16, "MoO(PhEt)*": 1.8}}}, "RPBE": {"outcomes": {"50 to 625 °C": "no growth of Mo, with solid Mo4O11 favoured", "650 °C": "no growth of Mo"}, "°C": [100, 150, 200, 250, 300, 350, 400], "Mo in a cycle": [0, 0, 0, 0, 0, 0, 0], "Mo from the precursor alone, with no sink for its carbon": [0, 0, 0, 0, 0, 0, 0], "Mo from the precursor alone, if its residues can form solids, and its carbon graphite, with no barrier": [0, 0, 0, 0, 0, 0, 0], "C left in broken ligands by its first dose": [0, 0, 0, 0, 0, 0, 0], "at_400_°C_where_the_cycles_give_no_growth": {"left_on_each_nm2": {"O*": 14}, "most_limiting_step": "Mo(PhEt)2* → Mo(cyclo[C(CHCH3)CHCHCHCHCH])(PhEt)* + H*, in the dose and purge of Mo(PhEt)2. Its barrier on the bare face is 0.46 eV. Made ten times faster both ways, it raises the growth a few cycles later from 3.9e-07 to 0.0022, the most of 43 tried that pile up no residue. Over the last 20 of 200 more cycles the mean growth is 0.0021 with that haste, and 4.8e-07 without."}}, "rev-vdW-DF2, if every adsorbate crowds every other": {"50 to 100 °C": "no growth of Mo, with solid MoO2 favoured", "125 to 225 °C": "no growth of Mo, with solid C favoured", "250 to 575 °C": "no growth of Mo, with solid MoO2 favoured", "600 to 650 °C": "no growth of Mo, with solid MoO2 favoured; the precursor by itself deposits more if its residues can form MoC"}}, "one_simulated_cycle": {"about": "Cycle 3 of rev-vdW-DF2's simulation at 400 °C, on each nm². Only the largest amounts are given.", "doses": [{"dose": "Mo(PhEt)2", "gases_given_off_less_taken_up": {"H2(g)": 9.2, "Mo(PhEt)2(g)": -1.1, "CO(g)": 0.77, "CO2(g)": 0.19, "PhEt(g)": 0.17, "cyclo[C(CHCH2)CHCHCHCHCH](g)": 0.081, "cyclo[C(CCH)CHCHCHCHCH](g)": 0.021}, "left_after_its_purge": {"O*": 14, "C2*": 6.1, "C*": 1.4}}, {"dose": "O3", "gases_given_off_less_taken_up": {"O2(g)": 22000000, "O3(g)": -15000000, "CO2(g)": 14}, "left_after_its_purge": {"O*": 15}}]}, "simulated_window_up_to_400_°C": {"rev-vdW-DF2": "375 to 400 °C", "r²SCAN+rVV10": "none", "optB88-vdW": "400 °C", "RPBE": "none", "agreement": "The functionals disagree on whether there is one.", "rev-vdW-DF2, if every adsorbate crowds every other": "none", "what the precursor's own deposition leaves of each window if its carbon can also become graphite with no barrier": {"rev-vdW-DF2": "none", "optB88-vdW": "none"}, "caveat": "Within rev-vdW-DF2's window, a long dose of the precursor by itself favours solid C. It might go on decomposing on that solid, which the model can't show, so a real window may end far lower.", "solids_within_a_cycle": "At 400 °C rev-vdW-DF2 favours solid MoC after Mo(PhEt)2, by 0.37 eV an atom; and MoO2 after O3, by 1.65 eV an atom. The model keeps such atoms on top, for another dose to remove, so a real film may be less pure, or that solid.", "self-limited growth, without the window's other conditions": {"rev-vdW-DF2": "350 to 400 °C", "r²SCAN+rVV10": "375 to 400 °C", "optB88-vdW": "350 to 400 °C", "RPBE": "none"}}}